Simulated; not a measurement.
{"formula": "TaVMo6", "space_group": "P4/mmm", "property": "electric field gradients and quadrupole couplings", "method": {"name": "r²SCAN", "program": "dft", "known_error": "In our tests on 74 crystals, 83 quadrupole couplings of various elements lay typically 10% from the measured ones, and within 25% four times in five, though small ones can be far off."}, "notes": ["The gradients are for atoms at rest. Vzz is the tensor's principal value of largest size. A coupling is the size of eQVzz/h, for the isotope's tabulated quadrupole moment Q (Stone, IAEA, INDC(NDS)-0833, 2021). A site's number counts its element's sites in the structure's order.", "Spin–orbit coupling is left out, which can move the gradients at and beside Ta. In our tests it moved some heavy elements' by next to nothing, and Bi's in Bi₂Se₃ by over half."], "caution": "Some of these results are doubtful; see the notes after them.", "structure": {"cell": {"a": 4.447, "c": 6.303}, "sites": [["Ta", "1a", 0, 0, 0], ["V", "1d", 0.5, 0.5, 0.5], ["Mo", "1b", 0, 0, 0.5], ["Mo", "1c", 0.5, 0.5, 0], ["Mo", "4i", 0, 0.5, 0.255]], "relaxed_in": "r²SCAN", "starting_structure": "a calculated one from the Open Quantum Materials Database"}, "values": {"sites": {"Ta": {"Vzz_1e21_V_per_m2": 0.46, "asymmetry": 0.0, "isotope": "181Ta", "quadrupole_coupling_size_MHz": 35.0, "highest_NQR_line_MHz": 7.5}, "V": {"Vzz_1e21_V_per_m2": -0.15, "asymmetry": 0.0, "Vzz_axis": "along c", "isotope": "51V", "quadrupole_coupling_size_MHz": 0.185, "highest_NQR_line_MHz": 0.04}, "Mo1": {"Vzz_1e21_V_per_m2": -1.45, "asymmetry": 0.0, "isotope": "95Mo", "quadrupole_coupling_size_MHz": 0.769, "highest_NQR_line_MHz": 0.231}, "Mo2": {"Vzz_1e21_V_per_m2": 1.48, "asymmetry": 0.0, "isotope": "95Mo", "quadrupole_coupling_size_MHz": 0.786, "highest_NQR_line_MHz": 0.236}, "Mo3": {"Vzz_1e21_V_per_m2": 0.23, "asymmetry": 0.2, "isotope": "95Mo", "quadrupole_coupling_size_MHz": 0.122, "highest_NQR_line_MHz": 0.036}}}, "ground_state": {"method": "r²SCAN", "program": "dft", "energy_above_hull_meV_per_atom": 23, "magnetic_order": "none"}, "notes_on_the_results": {"notes": ["At V, a coarser mesh of k-points changes the gradient by 7%.", "By Löwdin's projections, V's d orbitals hold 3.85 electrons, and dxy + dx²−y² − (dxz + dyz)/2 − dz² is −0.01, with z along the axis of Vzz. These counts move charge from anions to cations, so they compare only between sites with like neighbours, and to about 0.03 electron. A positive imbalance makes Vzz more positive, but uneven p orbitals, which aren't counted, often outweigh it.", "At Ta, Mo1, Mo2 and Mo3, a coarser mesh of k-points may change the gradient by up to a quarter, or by 0.04 × 10²¹ V/m² where it is small."]}, "run_times": {"this_property": ["r²SCAN single point with electric field gradients (8 atoms, 2,916 k-points): 12 s on 16 vCPUs (AMD EPYC).", "r²SCAN single point with electric field gradients (8 atoms, 1,372 k-points): 38 s on 4 vCPUs (Intel Xeon).", "r²SCAN single point (8 atoms, 720 k-points): 27 s on 4 vCPUs (Intel Xeon).", "Together these used 7.5 vCPU-minutes."]}}